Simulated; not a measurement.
{"formula": "Ag3Au2Ga", "space_group": "Pmm2", "property": "orbital make-up of the electronic states", "method": {"name": "r²SCAN, with Löwdin's projections of the states", "program": "our DFT code", "known_error": "In our tests on 61 crystals, our DFT code and VASP agreed within 0.05 eV on a centre and 1 point on a share nine times in ten, but another choice of orbitals often changes a share by 10 to 60% of itself, and typically moves a centre by 0.1 eV, or by 0.3 for an early metal's d and 0.7 for a metal's p."}, "notes": ["Our DFT code projects the states on free atoms' orbitals, made orthogonal by Löwdin's method, and our own script averages over energy, so counts and shares are approximate.", "A shell's centre is the mean energy of the middle 80% of its filled states, over all its element's atoms, and its marks are the means around their 10% and 90% points. Its count includes its share of the bonds, so a formally empty shell has one too.", "Energies are from the Fermi level, and states are counted down to −12 eV, or −17 for Ga 4s and Ga 4p. A shell may have gaps between its marks, so its centre is a mean and needn't be a level. Weight in a distant band can pull a mark far out, and the centre too.", "Densities of states are of both spins, and are converged to about 5%, except beside narrow peaks and in dips. Those at the Fermi level are averaged over about 0.1 eV, so beside a steep edge they take in its tail.", "These states are calculated without spin–orbit coupling, which would split Au 5d."], "caution": "Some of these results are doubtful; see the notes after them.", "structure": {"cell": {"a": 2.811, "b": 4.612, "c": 7.991}, "sites": [["Ag", "1a", 0, 0, 0], ["Ag", "1a", 0, 0, 0.3382], ["Ag", "1b", 0, 0.5, 0.514], ["Au", "1c", 0.5, 0, 0.6742], ["Au", "1d", 0.5, 0.5, 0.1697], ["Ga", "1b", 0, 0.5, 0.8426]], "relaxed_in": "r²SCAN", "starting_structure": "a calculated one from the Alexandria database"}, "values": {"filled_shells": {"Ag 4d": {"electrons_per_atom": 9.8, "centre_eV": -4.91, "lower_mark_eV": -6.3, "upper_mark_eV": -3.3}, "Au 5d": {"electrons_per_atom": 9.7, "centre_eV": -4.5, "lower_mark_eV": -6.3, "upper_mark_eV": -3.0}, "Ga 4s": {"electrons_per_atom": 1.4, "centre_eV": -6.45, "lower_mark_eV": -9.6, "upper_mark_eV": -1.4}, "Ga 4p": {"electrons_per_atom": 2.4, "centre_eV": -3.99, "lower_mark_eV": -7.8, "upper_mark_eV": -0.6}}, "states_at_the_fermi_level_per_eV_per_atom": 0.25, "mean_states_per_eV_per_atom_in_ranges_from_the_fermi_level": {"−1.5 to 0 eV": 0.28, "−0.3 to 0 eV": 0.21, "0 to 0.3 eV": 0.28, "0 to 1.5 eV": 0.25}, "shares_at_the_fermi_level_percent": {"Ga 4p": 23, "Au 5d": 11, "Ag 4d": 8, "Ga 4s": 8, "the rest": 51}, "states_at_the_fermi_level_per_eV_per_atom_of_its_element": {"Ag 4d": 0.038, "Au 5d": 0.083, "Ga 4s": 0.12, "Ga 4p": 0.34}}, "ground_state": {"method": "r²SCAN", "program": "our DFT code", "energy_above_hull_meV_per_atom": 108, "magnetic_order": "none"}, "notes_on_the_results": {"notes": ["Within 1.5 eV of the Fermi level the density of states, per eV and atom and averaged over about 0.1 eV, is highest (0.37) at −0.50 eV. Within 1.5 eV of the Fermi level it is lowest (0.21) at −0.20 eV.", "The rest of the states lies in shells that aren't named, such as most elements' outer s, or in no orbital, as between the atoms. At the Fermi level it is so large that the named shells are a poor description. Most metals' empty p shells aren't projected on, so their neighbours' counts and shares take in part of that weight."]}, "run_times": {"this_property": ["Our DFT code, r²SCAN single point with density of states (6 atoms, 520 k-points, 2,898-point k-mesh for the density of states): 48 s on 16 vCPUs (Intel Xeon)."]}}